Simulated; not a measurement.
{"formula": "SrSi7N10", "space_group": "Pc", "property": "point defect", "of": {"defect": "interstitial Si"}, "method": {"name": "r²SCAN supercell at one k-point, searched from several starting structures in PBEsol, corrected for its size, and set against HSE06's band edges", "program": "VASP 6.6.1, with our DFT code for the band edges and the permittivity, and pydefect 0.10.1 for the correction"}, "notes": ["Charges from +4 to −4 were calculated, in a supercell of 72 atoms whose images lie 9.6 Å apart. There, at one mean-value k-point, away from Γ, VASP relaxed 30 defect structures with PBEsol, and then, with r²SCAN, the best at each charge that the defect held. A relaxation stops, often at its first step in the second functional, once it is predicted to gain under 4 meV more in the first or 8 meV in the second, and that gain is counted. One that runs out of steps may have up to 50 meV left. The size correction (after Kumagai and Oba) uses a static permittivity of 9 to 25 by axis.", "The remaining notes are on the crystal's structure and ground state.", "The gap in r²SCAN is typically 20 to 30% too narrow, by our tests."], "caution": "Some of these results are doubtful; see the notes after them.", "structure": {"cell": {"a": 6.835, "b": 6.729, "c": 9.61, "beta": 106.11}, "sites": [["Sr", "2a", 0.005, 0.0507, 0.0054], ["Si", "2a", 0.1015, 0.3761, 0.3556], ["Si", "2a", 0.2852, 0.3654, 0.6721], ["Si", "2a", 0.4121, 0.0258, 0.3372], ["Si", "2a", 0.467, 0.3708, 0.9773], ["Si", "2a", 0.5972, 0.0267, 0.649], ["Si", "2a", 0.6548, 0.3805, 0.2811], ["Si", "2a", 0.8419, 0.395, 0.5913], ["N", "2a", 0.0635, 0.3821, 0.532], ["N", "2a", 0.2037, 0.156, 0.3335], ["N", "2a", 0.2471, 0.416, 0.8405], ["N", "2a", 0.3827, 0.1317, 0.6879], ["N", "2a", 0.4524, 0.4619, 0.1411], ["N", "2a", 0.5043, 0.1175, 0.9931], ["N", "2a", 0.6319, 0.1298, 0.3006], ["N", "2a", 0.6644, 0.4986, 0.4406], ["N", "2a", 0.7952, 0.1659, 0.6437], ["N", "2a", 0.872, 0.422, 0.2263]], "relaxed_in": "r²SCAN", "starting_structure": "a calculated one from the Materials Project"}, "values": {"host_band_gap_eV": 5.32, "stable_charges": [4, 3, 2, 1, 0, -2, -4], "transition_levels": [{"charges": "+4/+3", "above_valence_band_eV": 0.41, "below_conduction_band_eV": 4.91}, {"charges": "+3/+2", "above_valence_band_eV": 1.09, "below_conduction_band_eV": 4.24}, {"charges": "+2/+1", "above_valence_band_eV": 2.8, "below_conduction_band_eV": 2.52}, {"charges": "+1/0", "above_valence_band_eV": 3.59, "below_conduction_band_eV": 1.74}, {"charges": "0/-2", "above_valence_band_eV": 4.31, "below_conduction_band_eV": 1.01}, {"charges": "-2/-4", "above_valence_band_eV": 4.86, "below_conduction_band_eV": 0.47}], "formation_energy_with_fermi_level_at_valence_band_top_eV": {"+4": -3.37, "+3": -2.95, "+2": -1.87, "+1": 0.93, "0": 4.52, "-1": 9.03, "-2": 13.14, "-3": 18.77, "-4": 22.85}, "formation_energy_with_fermi_level_in_mid_gap_eV": 3.46, "growth_for_these_energies": {"favours_the_defect": "most", "chemical_potentials_from_elements_at_0_K_eV": {"Si": -0.12}, "in_equilibrium_with": ["the phases into which the crystal would decompose, in its place", "solid Si₃N₄ from the Materials Project", "solid Sr₂Si₅N₈ from the Materials Project", "solid SrSi₆N₈ from the Materials Project"]}, "opposite_growth": {"chemical_potentials_from_elements_at_0_K_eV": {"Si": -1.62}, "in_equilibrium_with": ["the phases into which the crystal would decompose, in its place", "N₂ gas at 1000 K and 1 bar", "solid Si₃N₄ from the Materials Project"], "adds_to_formation_energy_eV": 1.5}, "unpaired_electrons": {"+4": 0, "+3": 1, "+2": 0, "+1": 1, "0": 0, "-2": 0, "-4": 0}, "capture_of_a_carrier": {"charge_before": 1, "captures": "hole", "zero_phonon_line_eV": 2.8, "relaxation_energy_eV": 1.07, "mean_phonon_energy_meV": null, "huang_rhys_factor": null, "classical_barrier_to_nonradiative_capture_eV": null, "emission_peak_if_radiative_eV": 1.73, "emission_width_at_300_K_eV": 0.67}}, "ground_state": {"method": "r²SCAN", "program": "our DFT code", "energy_above_hull_meV_per_atom": 16, "magnetic_order": "none"}, "notes_on_the_results": {"notes": ["Aligned by the mean electrostatic potential, HSE06's valence-band top lies 0.64 eV below r²SCAN's, and its conduction-band bottom 0.11 eV above r²SCAN's, whose gap is 4.57 eV with the supercell's settings. Unless it is said below, a deep level stays put while those edges move, so its depth changes by that edge's shift.", "The level (0/−2) takes more than one electron at once (negative U), and there the charge −1 lies 0.20 eV higher. The level (−2/−4) takes more than one electron at once (negative U), and there the charge −3 lies 0.78 eV higher.", "At a charge of +2, it has 3 N at 1.81 to 1.98 Å, and one Sr atom has moved 1.4 Å away from it. At a charge of +1, with one unpaired electron and 59% of the atoms' spin on one Si, it has 2 N at 1.87 to 1.91 Å, and 2 Sr atoms have moved 0.8 to 0.9 Å away from it. At a charge of +3, with one unpaired electron and 62% of the atoms' spin on one Si and one N, it has 3 N at 1.76 to 1.92 Å, and one Sr atom has moved 1.4 Å away from it. At a charge of +4, it has 3 N at 1.70 to 1.81 Å, and one Sr atom has moved 1.2 Å away from it. At a charge of 0, it has 2 N at 1.90 to 2.02 Å, and 2 Sr atoms have moved 0.7 to 0.8 Å away from it.", "These energies put the crystal 16 meV per atom above its competing phases of other formulas, which is within the functional's error, so it is taken as level with them, which narrows the chemical potentials' range or fixes them. From its element at 0 K, whatever else that would form, it costs 0.12 eV less.", "At a charge of +1 the defect can capture a hole from the valence-band top, which frees 2.80 eV. The atoms then rearrange, by 20.2 amu^½ Å in mass-weighted distance, and give 1.07 eV to phonons, so the emission peaks at 1.73 eV. Of that relaxation, 0.34 eV is the correction for the cell's size, mostly for the ions' polarisation beyond it. The motion and its forces are only those within the cell. An atom moves by 1.5 Å or more, so that distance is too long if a like site lies nearer. By the forces that set off that motion, the phonons' mean energy is 63 meV, and so the Huang–Rhys factor is 17. That makes the band 0.61 eV wide at half its height in the cold, and 0.67 eV at 300 K. The two states' parabolas cross 0.69 eV up, which is the classical barrier to capture without light. Any error in HSE06's gap passes into these energies. One pair of parabolas doesn't describe so long a move, so the phonons' energy, the Huang–Rhys factor and the barrier can't be trusted. The hole is taken from its band's edge, though by this method it first traps itself in this crystal, by 0.60 eV, which would lower the zero-phonon line by as much. In our tests in GaN, this method's emission peaks were 0.15 to 0.9 eV too low.", "N₂ is taken as no richer than at 1000 K and 1 bar, and all else is at 0 K. With the Fermi level less than 0.98 eV above the valence-band top its energy is below zero, so it would form until it had pushed the Fermi level back.", "The size correction reaches 3.4 eV, so the energy at a charge of +4 and +3 is less sure. The level (+4/+3) lies inside r²SCAN's own valence band, and would leave the gap if it moved with that edge to HSE06's. By this method, the last hole at a charge of +4 is bound hardly more deeply, if at all, than one that traps itself in the perfect crystal, which gains 0.60 eV with its self-interaction avoided. So it may belong or pass to the host, and that charge may not be stable. By this method, the last electron at a charge of −4 is bound hardly more deeply, if at all, than one that traps itself in the perfect crystal, which gains perhaps 0.70 eV with its self-interaction avoided. So it may belong or pass to the host, and that charge may not be stable. Its structure at a charge of −2 and −4 isn't described here, and may differ by bonds that are broken or made. Each charge's spin was chosen at a k-point that splits degenerate levels, and in PBEsol unless another came close there, so a higher one may be the true one. Only its likeliest places were calculated, so a lower one may have been missed. Only the nearest neighbours are listed, so longer bonds may be left out. HSE06 often makes so wide a gap too narrow, by a few tenths of an eV or, in the widest, by over 2 eV, so levels may lie further from one edge or both than is given, and one just inside the true gap may be missed. The edges' error also passes into the formation energies of charged states, and of those with a shallow or localised carrier."], "on_the_method": {"known_error": "This sort of defect wasn't checked systematically, but donors' levels deeper than 0.1 eV were 0.4 eV from measured ones on average, and anion vacancies' 0.6 eV; formation energies were 0.5 eV off for Schottky and Frenkel pairs, nearly all in halides, and a like calculation of neutral oxygen vacancies was 0.8 eV off."}}, "run_times": {"this_property": ["Our DFT code, r²SCAN single point (36 atoms, 24 k-points): 22 s on 4 vCPUs (AMD EPYC).", "Our DFT code, HSE06 single point with band energies (36 atoms, 12 k-points, bands at 1 k-point): 1.8 min on 16 vCPUs (AMD EPYC).", "Our DFT code, r²SCAN single point with band energies (36 atoms, 48 k-points, bands at 4 k-points): 13 s on 16 vCPUs (AMD EPYC).", "Our DFT code, r²SCAN DFPT Γ-point phonons, permittivity and Born charges with their ground state (36 atoms, 24 k-points, further k-points of its own for the field's response): 1.7 min on 16 vCPUs (AMD EPYC).", "pydefect, finite-size charge corrections, 35 runs: 2 to 4 s each on 4 vCPUs (AMD EPYC), summing to 95 s.", "Its runs, timed or not, include those on the perfect crystal, and any on an element, but not those behind its hull of competing phases."]}}